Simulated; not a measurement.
{"formula": "HfMo2O8", "space_group": "P-31c", "property": "point defect", "of": {"defect": "Cl on O's site", "site": ["O", "12i", 0.0514, 0.3643, 0.8001]}, "method": {"name": "r²SCAN+rVV10 supercell at one k-point, searched from several starting structures in PBEsol, corrected for its size, and set against HSE06's band edges", "program": "VASP 6.6.1, with our DFT code for the band edges and the permittivity, and pydefect 0.10.1 for the correction", "known_error": "Twenty donors' levels were 0.15 eV from measured ones on average, but the seven deeper than 0.1 eV were 0.4 off and the worst 1.4; formation energies were 0.5 eV off for Schottky and Frenkel pairs, nearly all in halides, and a like calculation of neutral oxygen vacancies was 0.8 eV off."}, "notes": ["Each charge's spin was chosen at a k-point that splits degenerate levels, and in PBEsol unless another came close there, so a higher one may be the true one. Only the nearest neighbours are listed, so longer bonds may be left out. In such a compound of Mo, HSE06's gap may be too wide as well as too narrow, and the levels' depths err with it. The edges' error also passes into the formation energies of charged states, and of those with a shallow or localised carrier.", "The remaining notes are on the crystal's structure and ground state.", "A real form can lie above another if it is made at high pressure or temperature. DFT can also misrank two forms, as r²SCAN puts rutile above anatase, and hcp Co above bcc.", "In a wide-gap oxide of Ti, V, Nb, Ta, Mo or W, the gap in r²SCAN+rVV10 is typically 0 to 15% below the measured edge of absorption, by our tests."], "caution": "Some of these results are doubtful; see the notes after them.", "values": {"host_band_gap_eV": 4.67, "stable_charges": [1, 0], "further_charges_may_be_stable": true, "transition_levels": [{"charges": "+1/0", "above_valence_band_eV": 3.57, "below_conduction_band_eV": 1.09}], "formation_energy_with_fermi_level_at_valence_band_top_eV": {"+1": -2.13, "0": 1.44}, "formation_energy_with_fermi_level_in_mid_gap_eV": 0.2, "growth_for_these_energies": {"favours_the_defect": "most", "chemical_potentials_from_elements_at_0_K_eV": {"Cl": -1.2, "O": -1.66}, "in_equilibrium_with": ["the phases into which the crystal would decompose, in its place", "Cl₂ gas at 1000 K and 1 bar", "solid MoO₃", "solid Mo₈O₂₃ from the Materials Project"]}, "unpaired_electrons": {"+1": 0, "0": 1}, "capture_of_a_carrier": {"charge_before": 0, "captures": "hole", "zero_phonon_line_eV": 3.57, "relaxation_energy_eV": 1.01, "mean_phonon_energy_meV": 82, "huang_rhys_factor": 12.4, "classical_barrier_to_nonradiative_capture_eV": 1.61, "emission_peak_if_radiative_eV": 2.56, "emission_width_at_300_K_eV": 0.71}}, "structure": {"cell": {"a": 10.069, "c": 11.401}, "sites": [["Hf", "2b", 0, 0, 0], ["Hf", "4f", "1/3", "2/3", 0.0296], ["Mo", "12i", 0.0166, 0.3429, 0.6529], ["O", "12i", 0.0052, 0.1693, 0.1047], ["O", "12i", 0.0514, 0.3643, 0.8001], ["O", "12i", 0.1634, 0.4966, 0.1307], ["O", "12i", 0.1618, 0.5008, 0.5721]], "relaxed_in": "r²SCAN+rVV10", "starting_structure": "a calculated one from the Materials Project"}, "ground_state": {"method": "r²SCAN+rVV10", "program": "our DFT code", "energy_above_hull_meV_per_atom": 22, "magnetic_order": "none"}, "notes_on_the_results": {"notes": ["Charges from +1 to −3 were calculated, in a supercell of 66 atoms whose images lie 10.1 Å apart. There, at one mean-value k-point, away from Γ, VASP relaxed 19 defect structures with PBEsol, and then, with r²SCAN+rVV10, the best at each charge that the defect held. A relaxation stops, often at its first step in the second functional, once it is predicted to gain under 4 meV more in the first or 8 meV in the second, and that gain is counted. One that runs out of steps may have up to 50 meV left. The size correction (after Kumagai and Oba) uses a static permittivity of 7.2 to 13.3 by axis. Of two sites it is on the one that is lowest at a charge of +1, by 0.45 eV in PBEsol. Its other charges were started only there, and on another site its levels may differ. Of the four sites that O has, only three were calculated.", "Aligned by the mean electrostatic potential, HSE06's valence-band top lies 0.67 eV below r²SCAN+rVV10's, and its conduction-band bottom 0.38 eV above r²SCAN+rVV10's, whose gap is 3.62 eV with the supercell's settings. These values leave out spin–orbit coupling, which narrows the ground state's gap by 0.07 eV. Unless it is said below, a deep level stays put while those edges move, so its depth changes by that edge's shift.", "It isn't clear whether one of its orbitals shifts with a band edge from r²SCAN to HSE06, which leaves its acceptor level (between 4.32 and 4.66 eV above the valence-band top) and its level (−1/−2) unsettled.", "At a charge of +1, it has 1 Mo at 2.29 Å, where O had 1 Mo at 1.71 Å, and lies 0.6 Å off the site. At a charge of 0, with one unpaired electron and 78% of the atoms' spin on one Mo, it has 1 Mo at 2.32 Å, where O had 1 Mo at 1.71 Å, and lies 0.6 Å off the site. At a charge of −1, with two unpaired electrons and 58% of the atoms' spin on one Mo, it has 1 Mo at 2.31 Å, where O had 1 Mo at 1.71 Å, and lies 0.7 Å off the site. At a charge of −2, with three unpaired electrons and 48% of the atoms' spin on one Mo, it has 1 Mo at 2.30 Å, where O had 1 Mo at 1.71 Å, and lies 0.7 Å off the site.", "These energies put the crystal 19 meV per atom above its competing phases of other formulas, which is within the functional's error, so it is taken as level with them, which narrows the chemical potentials' range or fixes them.", "At a charge of 0 the defect can capture a hole from the valence-band top, which frees 3.57 eV. The atoms then move, by 2.9 amu^½ Å in mass-weighted distance, and give 1.01 eV to phonons, so the emission peaks at 2.56 eV. Of that relaxation, 0.37 eV is the correction for the cell's size, mostly for the ions' polarisation beyond it. The motion and its forces are only those within the cell. By the forces that set off that motion, the phonons' mean energy is 82 meV, and so the Huang–Rhys factor is 12. That makes the band 0.68 eV wide at half its height in the cold, and 0.71 eV at 300 K. The two states' parabolas cross 1.6 eV up, which is the classical barrier to capture without light. Any error in HSE06's gap passes into these energies. Stiff modes rule the phonons' mean energy, so the Huang–Rhys factor is a lower bound. The hole is taken from its band's edge, though by this method it first traps itself in this crystal, by 0.95 eV, which would lower the zero-phonon line by as much. In our tests in GaN, this method's emission peaks were 0.15 to 0.9 eV too low.", "It didn't settle on every site, so a lower one may have been missed.", "A charge more negative than −1 would be unusual for this defect, and isn't counted. Its last electrons may be trapped on the host's atoms beside it. At a charge of −1, but for the move of the conduction-band bottom to HSE06's, electrons are bound hardly more deeply than in the perfect crystal, if at all, and may lie on the host. So that charge isn't counted. Whether a charge more negative than 0 is stable isn't known, since that turns on an energy that this method can't give.", "These numbers aren't settled, and are only for information. With the Fermi level at the valence-band top, the formation energy came out at 5.77 eV at a charge of −1 and 10.26 eV at −2. Counted from the valence-band top, the runs put the level (0/−1) at 4.32 eV and the level (−1/−2) at 4.50 eV.", "Cl₂ and O₂ are taken as no richer than at 1000 K and 1 bar, and all else is at 0 K. With the Fermi level less than 2.13 eV above the valence-band top its energy is below zero, so it would form until it had pushed the Fermi level back.", "The remaining notes are on the crystal's structure and ground state.", "The crystal lies 22 meV per atom above another structure of this formula, one from the Materials Project in space group C2/c."]}, "run_times": {"this_property": ["Our DFT code, r²SCAN single point (66 atoms, 12 k-points): 25 s on 4 vCPUs (AMD EPYC).", "Our DFT code, r²SCAN single point (66 atoms, 4×4×4 k-mesh): 26 s on 16 vCPUs (AMD EPYC).", "Our DFT code, r²SCAN single point with band energies, 3 runs (66 atoms): from 20 s (12 k-points, bands at 10 k-points) to 33 s (12 k-points, bands at 13 k-points) on 16 vCPUs (AMD EPYC), summing to 75 s.", "Our DFT code, HSE06 single point with band energies (66 atoms, 2×2×2 k-mesh, bands at 1 k-point): 5.0 min on 32 vCPUs (AMD EPYC).", "Our DFT code, r²SCAN DFPT Γ-point phonons, permittivity and Born charges with their ground state (66 atoms, 12 k-points, further k-points of its own for the field's response): 7.9 min on 16 vCPUs (AMD EPYC).", "pydefect, finite-size charge corrections, 24 runs: 2 to 3 s each on 4 vCPUs (AMD EPYC), summing to 64 s.", "Its runs, timed or not, include those on the perfect crystal, and any on an element, but not those behind its hull of competing phases."]}}